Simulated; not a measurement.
{"formula": "Sr5In2Bi", "space_group": "I4/mcm", "property": "electric field gradients and quadrupole couplings", "method": {"name": "r²SCAN", "program": "dft", "known_error": "In our tests on 74 crystals, none a known magnet or with a U, 83 quadrupole couplings lay typically 10% from the measured ones, but small ones can be far off, and in four salts with nearly degenerate d orbitals Fe's Mössbauer splittings were mostly 1.6 to 3 times too large."}, "notes": ["Spin–orbit coupling is left out, which can move the gradients at and beside In and Bi. In our tests it moved some heavy elements' by next to nothing, and Bi's in Bi₂Se₃ by over half."], "caution": "Some of these results are doubtful; see the notes after them.", "values": {"sites": null}, "structure": {"cell": {"a": 8.888, "c": 15.68}, "sites": [["Sr", "4c", 0, 0, 0], ["Sr", "16l", 0.1735, 0.6735, 0.1422], ["In", "8h", 0.3834, 0.8834, 0], ["Bi", "4a", 0, 0, 0.25]], "relaxed_in": "r²SCAN", "starting_structure": "a calculated one from the Alexandria database"}, "ground_state": {"method": "r²SCAN", "program": "dft", "energy_above_hull_meV_per_atom": 18, "magnetic_order": "ferromagnetic", "kind_of_order_is_decided_in_this_method": false}, "notes_on_the_results": {"notes": ["The run for the nuclei lost most of the crystal's weak moments, so its values aren't those of the magnetic state.", "The gradients are for atoms at rest. Vzz is the tensor's principal value of largest size, in 10²¹ V/m², and η its asymmetry. C_Q is the size of eQVzz/h, for ²⁰⁹Bi, which has spin 9/2 and Q = −422 mb (arXiv:2503.19488). A site's number counts its element's sites in the structure's order. None is given as a value, since a gradient at Bi didn't settle.", "The gradient at Bi didn't settle, since its Vzz of about −3.08 changes by 3.06 on a coarser mesh of k-points.", "Vzz at other sites: Sr1 +5.52, Sr2 −2.54 (with η = 0.91, so of unsure sign), In −3.37. Vzz at Sr2 and In is unsure, since it changes much with the k-points.", "At another element's site that isn't called unsure, a coarser mesh of k-points may change the gradient by up to a quarter, or by 0.04 × 10²¹ V/m² where it is small.", "The remaining notes are on the crystal's structure and ground state.", "The magnetic order is undecided, since the lowest states are too close to rank with confidence. DFT often gives a metal weak moments that the real one lacks, so this one's may not be real."]}, "run_times": {"this_property": ["r²SCAN single point with electric field gradients, 2 runs (16 atoms, spin-polarised, 800 eV cutoff): 1.9 min (144 k-points) and 6.1 min (7×7×7 k-mesh) on 16 vCPUs (AMD EPYC)."]}}